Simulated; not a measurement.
{"formula": "Hg2BrF2", "space_group": "P-1", "property": "effective masses", "method": {"name": "r²SCAN+rVV10 without spin–orbit coupling or phonons, as the bare bands' conductivity masses, averaged over each edge's carriers at 300 K", "program": "The DFT code and BoltzTraP2 26.3.1", "known_error": "In our tests against HSE06 with spin–orbit coupling, r²SCAN's mean masses were 8% off for the electrons of 12 semiconductors and 13% off for the holes of nine, which were mostly too light."}, "notes": ["A carrier's mass is the harmonic mean over directions.", "The distance to the next band is the least at one k-point, among the states within 0.1 eV of the edge.", "Spin–orbit coupling on its heavy atoms can change the masses markedly.", "Coordinates of k are in the reciprocal axes of the conventional cell.", "The remaining notes are on the crystal's structure and ground state.", "The gap of a halide in r²SCAN+rVV10 is typically 25 to 35% too narrow, by our tests."], "caution": "The crystal's structure or ground state is in some doubt; see the notes after the results.", "structure": {"cell": {"a": 3.997, "b": 6.711, "c": 8.417, "alpha": 108.21, "beta": 96.29, "gamma": 105.24}, "sites": [["Hg", "2i", 0.0979, 0.4851, 0.3583], ["Hg", "2i", 0.3215, 0.1894, 0.9237], ["Br", "2i", 0.2201, 0.9589, 0.3172], ["F", "2i", 0.1928, 0.8017, 0.9144], ["F", "2i", 0.4622, 0.5014, 0.1793]], "relaxed_in": "r²SCAN+rVV10", "starting_structure": "a calculated one from the Alexandria database"}, "values": {"electron_mass_mₑ": 0.91, "electron_masses_by_direction_mₑ": {"at 12° from [1−1−1]": 0.73, "at 6° from [1−11]": 0.91, "at 32° from the normal to the bc plane": 1.2}, "electron_density_of_states_mass_mₑ": 1.4, "effective_density_of_conduction_states_at_300_K_per_cm3": 4.2e+19, "conduction_bottom_at": "near k = (−0.06, 0.02, 0.36)", "distance_to_the_next_conduction_band_eV": 1.36, "hole_mass_mₑ": 1.7, "hole_masses_by_direction_mₑ": {"at 6° from b": 1.0, "at 20° from the normal to the bc plane": 1.7, "at 9° from the normal to the ab plane": 4.0}, "hole_density_of_states_mass_mₑ": 3.7, "effective_density_of_valence_states_at_300_K_per_cm3": 1.8e+20, "valence_top_at": "near k = (−0.28, 0.59, 0.04)", "distance_to_the_next_valence_band_eV": 0.06}, "ground_state": {"method": "r²SCAN+rVV10", "program": "dft", "energy_above_hull_meV_per_atom": 20, "magnetic_order": "none"}, "notes_on_the_results": {"notes": ["The remaining notes are on the crystal's structure and ground state.", "The crystal's relaxation moved far from the starting structure.", "The crystal's strongest bonds, judged by their lengths, formed chains before its relaxation, and now form a three-dimensional network."]}, "run_times": {"this_property": ["r²SCAN+rVV10 single point with band energies, 5 runs (10 atoms, 60 k-points): from 7 s (bands at 320 k-points) to 14 s (bands at 270 k-points) on 16 vCPUs, summing to 51 s.", "r²SCAN+rVV10 single point with band energies (10 atoms, 60 k-points, bands at 2 k-points): 17 s on 4 vCPUs (Intel Xeon).", "BoltzTraP2, band interpolation and Boltzmann transport (10 atoms, 4 bands, 689 irreducible k-points): 21 s on 4 vCPUs (AMD EPYC).", "Together these used 16 vCPU-minutes."]}}